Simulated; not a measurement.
{"formula": "CuGaSe2", "space_group": "I-42d", "property": "barrier to an ion's migration", "of": {"ion": "Cu", "charge": 1, "mechanism": "vacancy", "path": "the easiest"}, "method": {"name": "HSE06 in a supercell, on paths from nudged elastic bands in the learned potential PET-MAD", "program": "The DFT code, with UPET 0.3.1 and ASE 3.30 for the paths", "known_error": "In our tests on 21 barriers of charged defects in insulators, nearly all of them vacancies, HSE06 missed the measured one by 0.16 eV on average and was too low in 17, where r²SCAN missed by 0.13 eV."}, "notes": ["The barrier is the least energy, above the lowest form of one isolated vacancy, at which the hops that were found join into an endless path. The energy to make the vacancy, its binding to other defects, and zero-point motion are left out.", "The supercell has 64 atoms and repeats every 11.2 Å, with the crystal's lattice held. The vacancy is made by removing Cu⁺, against a uniform background charge, so no polaron goes with it. The lattice is r²SCAN's, and HSE06's own could give another barrier. The potential has no notion of charge, so its own energies may be those of another charge.", "The potential's own values and the size corrections come from structures that the learned potential PET-MAD relaxed and DFT didn't. The potential was trained on r²SCAN, and has no notion of charge.", "Each energy has its own size correction, for the strain between the defect and its periodic copies, which the potential finds in a cell of 320 atoms.", "HSE06 samples the supercell's whole zone with a mesh of 9 k-points.", "The search follows a limited number of forms and hops, and can miss a lower path.", "Fixed settings of the search for hops, unless a run says otherwise: BFGS relaxes the defect's forms to 0.015 eV/Å or for 150 steps, whichever comes first. A band starts with 5 to 9 images between its ends, and has springs of 1 eV/Å² and the improved tangent. FIRE moves it to 0.3 eV/Å or for 25 steps, and then, with its top image climbing and looser limits for the others, to 0.04 eV/Å or for 80 steps. A band that passes a resting place is split there. A top image that hasn't settled is then moved on its own, by BFGS. A hop is given up if its ends relax to other places, if over 0.12 eV/Å is left on its top image, or if an atom jumps over 2.2 Å between images. In a larger cell BFGS relaxes each form and saddle to 0.01 eV/Å or for 110 steps, with a saddle kept from moving along its band. Any band still running 120 minutes into the search is stopped, and so is any relaxation at 180 minutes.", "Fixed settings of DFT's correction of a hop: it takes up to 10 quasi-Newton steps, which start from the potential's force constants and move no atom over 0.2 Å. They end once the next is predicted to change the energy by under 0.02 eV, or 0.06 after the last that is allowed, and that change is added. A saddle whose first forces reach 0.15 eV/Å (rms) is also tested by a step off it, if any step is left. HSE06 takes its own such steps after the semilocal functional's, from that one's geometry and force constants wherever it has settled the cell.", "The remaining notes are on the crystal's structure and ground state.", "r²SCAN puts Cu's and Ag's filled d levels too high, so such a compound's gap is typically 0.6 to 1.1 eV too narrow, and can close."], "values": {"barrier_eV": 0.94, "path_crosses_the_crystal": "in all three directions", "hops_calculated_in_DFT": [{"between": "two Cu sites", "length_Å": 3.94, "direction": "along ⟨201⟩", "saddle_above_the_lowest_form_eV": 0.94}, {"between": "two Cu sites", "length_Å": 5.61, "direction": "along a", "saddle_above_the_lowest_form_eV": 1.21}], "neighbours_of_the_moving_ion": {"at_the_limiting_saddle": "3 Se at 2.35 to 2.69 Å, 2 more Se at 2.75 to 2.79 Å and 2 Ga at 2.95 Å", "nearest_other_atom_there": "Se at 3.53 Å", "nearest_Se_there_had_they_not_moved": "2.13 to 2.86 Å", "nearest_Se_when_it_is_on_its_lattice_site": "4 at 2.41 Å"}, "size_correction_in_the_barrier_eV": -0.02, "by_the_learned_potential_alone": {"barrier_eV": 0.98, "energies_along_the_limiting_hop_without_size_correction_eV": [0.0, 0.18, 0.5, 0.84, 0.99, 0.81, 0.47, 0.17, 0.0], "limiting_hop_bows_by_Å": 0.8}}, "structure": {"cell": {"a": 5.608, "c": 11.097}, "sites": [["Cu", "4a", 0, 0, 0], ["Ga", "4b", 0, 0, 0.5], ["Se", "8d", 0.2464, 0.25, 0.125]], "relaxed_in": "r²SCAN", "starting_structure": "a measured one from the Crystallography Open Database"}, "ground_state": {"method": "r²SCAN", "program": "dft", "energy_above_hull_meV_per_atom": 0, "magnetic_order": "none"}, "notes_on_the_results": {"notes": ["For comparison, r²SCAN by the DFT code puts the limiting saddle 0.99 eV above the same form of the vacancy, with the same correction for the cell's size, where HSE06 has 0.94. The semilocal functional's forces were already small for the vacancy and the saddle, which it left as the potential had relaxed them.", "On the vacancy as the potential had relaxed it, HSE06 found forces of 0.17 eV/Å (rms), and took 1 step, which moved atoms by up to 0.03 Å. On the saddle as the potential had relaxed it, HSE06 found forces of 0.17 eV/Å (rms), and took 1 step, which moved atoms by up to 0.05 Å.", "In the supercell the potential has 0.99 eV for the saddle that limits its own easiest path, and on the same structures, with no atom moved, a second potential, PET-OMat, has 0.93 eV."]}, "run_times": {"this_property": ["HSE06 single point (8 atoms, 75 k-points): 21 s on 16 vCPUs (AMD EPYC).", "HSE06 single point, 8 runs (63 atoms, 9 k-points, charged cell): 21 to 55 min each on 32 vCPUs (AMD EPYC), summing to 5.8 h.", "r²SCAN single point (8 atoms, 75 k-points): 18 s on 4 vCPUs (Intel Xeon).", "r²SCAN single point, 3 runs (63 atoms, 9 k-points, charged cell): 39 to 68 s each on 16 vCPUs (AMD EPYC), summing to 2.8 min.", "The learned potential PET-MAD, relaxations and nudged elastic bands for a vacancy's hops (63 atoms, at least 2 paths, minima and saddles relaxed again with 319 atoms): 3.2 min on 16 vCPUs (AMD EPYC).", "The learned potential PET-MAD, finite-difference Hessian to precondition DFT's steps, 3 runs (63 atoms): 80 s to 1.8 min each on 4 vCPUs (AMD EPYC), summing to 4.8 min.", "Together these used 188 vCPU-hours."]}}